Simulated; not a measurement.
{"formula": "Gd2Sn2O7", "space_group": "Fd-3m", "property": "vacancy", "of": {"defect": "Gd vacancy", "charge": 0}, "method": {"name": "r²SCAN supercell, relaxed in a fixed cell", "program": "dft", "known_error": "In 25 pure metals the vacancy's energy was 0.3 eV from the measured one on average and up to 1.1 eV off, and five vacancies other than O's in compounds with a gap were 0.2 to 1.1 eV too low; no alloy or metallic compound was checked, and of magnetic compounds only two oxides, whose O vacancies were 0.3 and 0.9 eV too high."}, "notes": ["It is in an antiferromagnetic supercell of 88 atoms that repeats every 10.5 Å.", "In the compound the chemical potential of Gd is at most its element's, and wherever it is lower, the vacancy costs less by as much.", "Only the neutral defect was calculated, though in a crystal with a gap a charged one may cost less.", "The values leave out spin–orbit coupling.", "The remaining notes are on the crystal's structure and ground state.", "The gap in r²SCAN is typically 20 to 30% too narrow, by our tests.", "r²SCAN can choose the wrong magnetic order, or give one to a crystal that really has none."], "caution": "Some of these results are doubtful; see the notes after them.", "values": {"formation_energy_with_its_atom_put_in_its_element_eV": 14.31, "the_same_with_no_atom_moved_eV": 15.84, "element_as": "ferromagnetic hcp Gd (space group P6_3/mmc)", "change_of_net_moment_muB": 6.0}, "structure": {"origin_choice": 2, "cell": {"a": 10.478}, "sites": [["Gd", "16c", 0, 0, 0], ["Sn", "16d", 0.5, 0.5, 0.5], ["O", "8a", 0.125, 0.125, 0.125], ["O", "48f", 0.4144, 0.125, 0.125]], "relaxed_in": "r²SCAN", "starting_structure": "a calculated one from the Materials Project"}, "ground_state": {"method": "r²SCAN", "program": "dft", "energy_above_hull_meV_per_atom": 0, "magnetic_order": "antiferromagnetic"}, "notes_on_the_results": {"notes": ["Relaxing moves the nearest atoms: 8 O by between 1.15 Å inwards and 0.28 Å outwards. That counts only the distance from the site, and the whole move is up to 1.69 Å. The distances that shorten by 0.4 Å or more, to under 3.6 Å, are 1 O–O from 3.03 to 1.34 Å, 2 Gd–O from 4.72 to 3.35 Å and 2 O–O from 4.29 to 3.30 Å.", "The crystal's gap in r²SCAN is 3.61 eV, and the vacancy leaves 1.0 empty states in it, about 1.3 eV above the valence band. Further empty levels lie down to about 0.2 eV under the conduction band.", "Many real oxides, nitrides and halides trap a hole on one or two anions beside a cation's vacancy, and a functional without exact exchange tends to spread it. So such a vacancy's empty levels may lie much deeper in the gap, and nothing here shows that it is a shallow acceptor.", "A learned potential (PET-OMat) gave DFT its first guess, and found no other low minimum by pushing the atoms around this vacancy. Three further starting structures for DFT had a new bond between two of the vacancy's anions. One of those gave the lowest form. Also relaxed: the same site from its first guess, 0.35 eV higher (its largest move is O's 0.23 Å); the same site from a starting structure with bonded anions, 0.76 eV higher (its largest move is O's 1.56 Å and its shortest new contact is O–O at 1.31 Å)."]}, "run_times": {"this_property": ["The learned potential PET-OMat, relaxations of a supercell with a vacancy (87 atoms, 1 defect position): 64 s on 16 vCPUs (AMD EPYC).", "r²SCAN relaxation in a fixed cell, 5 runs (4 k-points, spin-polarised): from 55 s (87 atoms, 6 steps) to 3.5 min (87 atoms, 17 steps) on 16 vCPUs (AMD EPYC), summing to 12 min.", "r²SCAN single point, 5 runs (spin-polarised): from 12 s (22 atoms, 108 k-points) to 4.4 min (87 atoms, 3×3×3 k-mesh) on 16 vCPUs (AMD EPYC), summing to 6.5 min.", "r²SCAN single point (22 atoms, 16 k-points, spin-polarised): 13 s on 4 vCPUs (AMD EPYC).", "Together these used 5.2 vCPU-hours.", "Its runs, timed or not, include those on the perfect crystal, but not any shared ones behind its element's energy."]}}